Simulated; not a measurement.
{"formula": "Na2AgSnBr5", "space_group": "Cmc2_1", "property": "orbital make-up of the electronic states", "method": {"name": "r²SCAN+rVV10, with Löwdin's projections of the states", "program": "our DFT code", "known_error": "In our tests on 61 crystals, our DFT code and VASP agreed within 0.05 eV on a centre and 1 point on a share nine times in ten, but another choice of orbitals often changes a share by 10 to 60% of itself, and typically moves a centre by 0.1 eV, or by 0.3 for an early metal's d and 0.7 for a metal's p."}, "notes": ["Our DFT code projects the states on free atoms' orbitals, made orthogonal by Löwdin's method, and our own script averages over energy, so counts and shares are approximate.", "A shell's centre is the mean energy of the middle 80% of its filled states, over all its element's atoms, and its marks are the means around their 10% and 90% points. Its count includes its share of the bonds, so a formally empty shell has one too.", "Energies are from the valence-band top, and states are counted down to −12 eV, or −17 for Sn 5s, Sn 5p and Br 4p. A shell may have gaps between its marks, so its centre is a mean and needn't be a level. Weight in a distant band can pull a mark far out, and the centre too.", "The shares of the highest filled and the lowest empty state are means over any states that are degenerate with them. Those within 0.3 eV can differ, since a flatter band nearby can outweigh that state.", "The rest of the states lies in shells that aren't named, such as most elements' outer s, or in no orbital, as between the atoms. Most metals' empty p shells aren't projected on, so their neighbours' counts and shares take in part of that weight.", "These states are calculated without spin–orbit coupling, which would split Br 4p and Sn 5p.", "The remaining notes are on the crystal's structure and ground state.", "r²SCAN+rVV10 puts Cu's and Ag's filled d levels too high, so such a compound's gap is typically 1 to 2 eV too narrow, and can close."], "caution": "The crystal's structure or ground state is in some doubt; see the notes after the results.", "structure": {"cell": {"a": 4.217, "b": 17.643, "c": 14.218}, "sites": [["Na", "4a", 0, 0.089, 0], ["Na", "4a", 0, 0.1238, 0.3931], ["Ag", "4a", 0, 0.4489, 0.2163], ["Sn", "4a", 0, 0.2297, 0.6405], ["Br", "4a", 0, 0.0602, 0.599], ["Br", "4a", 0, 0.2824, 0.2838], ["Br", "4a", 0, 0.2648, -0.0135], ["Br", "4a", 0, 0.3866, 0.6484], ["Br", "4a", 0, 0.5006, 0.8898]], "relaxed_in": "r²SCAN+rVV10", "starting_structure": "a calculated one from the Alexandria database"}, "values": {"filled_shells": {"Ag 4d": {"electrons_per_atom": 9.9, "centre_eV": -2.6, "lower_mark_eV": -3.9, "upper_mark_eV": -1.2}, "Sn 5s": {"electrons_per_atom": 2.0, "centre_eV": -5.12, "lower_mark_eV": -7.5, "upper_mark_eV": -0.3}, "Sn 5p": {"electrons_per_atom": 1.5, "centre_eV": null, "lower_mark_eV": null, "upper_mark_eV": -2.3}, "Br 4p": {"electrons_per_atom": 5.5, "centre_eV": -2.68, "lower_mark_eV": -4.1, "upper_mark_eV": -1.2}}, "shares_within_0.3_eV_of_the_valence_band_top_percent": {"Br 4p": 66, "Sn 5s": 26, "Ag 4d": 5, "Sn 5p": 2, "the rest": 2}, "shares_within_0.3_eV_of_the_conduction_band_bottom_percent": {"Sn 5p": 65, "Br 4p": 12, "the rest": 22}, "shares_of_the_highest_filled_state_percent": {"Br 4p": 67, "Sn 5s": 27, "Ag 4d": 3, "Sn 5p": 1, "the rest": 2}, "shares_of_the_lowest_empty_state_percent": {"Sn 5p": 74, "Br 4p": 8, "the rest": 18}}, "ground_state": {"method": "r²SCAN+rVV10", "program": "our DFT code", "energy_above_hull_meV_per_atom": 68, "magnetic_order": "none"}, "notes_on_the_results": {"notes": ["Part of Sn 5p lies far down, among the s bands, which pull its lower mark down to −14.7 eV, and can pull its centre too, which comes out at −4.69 eV, so neither is given as a value.", "The remaining notes are on the crystal's structure and ground state.", "The crystal's relaxation moved far from the starting structure."]}, "run_times": {"this_property": ["Our DFT code, r²SCAN+rVV10 single point with density of states (18 atoms, 108 k-points, 784-point k-mesh for the density of states): 4.7 min on 16 vCPUs (Intel Xeon)."]}}